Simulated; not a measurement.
{"formula": "C10H14O2", "space_group": "P2_1/c", "property": "band gap", "method": {"name": "HSE06, without phonons or spin–orbit coupling, but for the values that name the coupling", "program": "dft", "known_error": "In our tests on crystals of molecules or rare-gas atoms, HSE06's gap was 2 to 4.6 eV narrower than our G₀W₀'s and 3.8 narrower than one measured band gap, though 0.3 above one edge of absorption."}, "notes": ["Coordinates of k are in the reciprocal axes of the conventional cell."], "structure": {"cell": {"a": 6.361, "b": 8.733, "c": 9.098, "beta": 121.42}, "sites": [["C", "4e", 0.0372, 0.2456, 0.2581], ["C", "4e", 0.314, 0.582, 0.3632], ["C", "4e", 0.3445, 0.5919, 0.5261], ["C", "4e", 0.4294, 0.0239, 0.6584], ["C", "4e", 0.4694, 0.0103, 0.8352], ["H", "4e", 0.0549, 0.6582, 0.8297], ["H", "4e", 0.1311, 0.1761, 0.2092], ["H", "4e", 0.1711, 0.2111, 0.8855], ["H", "4e", 0.2264, 0.6645, 0.5491], ["H", "4e", 0.2398, 0.0578, 0.5645], ["H", "4e", 0.4585, 0.5858, 0.1137], ["H", "4e", 0.4456, 0.6082, 0.8434], ["O", "4e", 0.132, 0.656, 0.2209]], "relaxed_in": "r²SCAN+rVV10", "starting_structure": "a measured one from the Crystallography Open Database"}, "values": {"band_gap_eV": 4.4, "gap_type": "direct", "valence_top_at": "zone-boundary point k = (0.5, 0, 0)", "conduction_bottom_at": "zone-boundary point k = (0.5, 0, 0)", "least_direct_gap_eV": 4.4, "band_gap_with_spin_orbit_eV": 4.4}, "ground_state": {"method": "r²SCAN+rVV10", "program": "dft", "energy_above_hull_meV_per_atom": 160, "band_gap_eV": 3.57, "magnetic_order": "none"}, "notes_on_the_results": {"notes": ["The valence bands are as high at the zone-boundary point k = (0, 0.5, 0.5), to within 0.01 eV.", "Spin–orbit coupling doesn't change the gap in r²SCAN on this structure, and so is taken not to change HSE06's.", "The remaining notes are on the crystal's structure and ground state.", "Its volume ends 5% smaller than in the measured structure from which it began. The calculation leaves out thermal and zero-point expansion."]}, "run_times": {"this_property": ["HSE06 single point with band energies (52 atoms, 12 k-points, bands at 6 k-points): 26 s on 16 vCPUs (Intel Xeon).", "r²SCAN single point, 2 runs (52 atoms): 5 s (24 k-points) and 9 s (90 k-points) on 16 vCPUs (Intel Xeon).", "r²SCAN single point with band energies, 3 runs (52 atoms, 24 k-points): from 5 s (bands at 20 k-points) to 19 s (bands at 42 k-points) on 16 vCPUs, summing to 43 s.", "r²SCAN+SOC single point with band energies (52 atoms, 24 k-points, with a search for the band edges over many further k-points): 18 s on 16 vCPUs (Intel Xeon).", "Together these used 27 vCPU-minutes.", "Of these, the runs added for a study of the band edges with spin–orbit coupling (methods run: r²SCAN, r²SCAN+SOC) used 20 vCPU-minutes.", "A calculation may also rest on runs that weren't added for it."]}}